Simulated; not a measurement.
{"formula": "CaAu8", "space_group": "I4/mmm", "property": "Bader charges", "method": {"name": "r²SCAN, with Bader's analysis of the density", "program": "our DFT code", "known_error": "In our tests on over 100 crystals, our DFT code's and VASP's mean charges of an element differed by 0.01 e in the median, and by about 0.3 e at most, in perchlorates, where our DFT code's match a calculation with all the electrons."}, "notes": ["Sites are numbered by element in the order of the structure's list, and are given only where an element's atoms differ by 0.05 e or more.", "A Bader charge is not an oxidation state: in a salt it's usually smaller, and in an alloy it also counts how the atoms share the space.", "Our own script averages the atoms' charges, and gives any maximum of the density on a bond between two like atoms of a non-metal or metalloid to those atoms.", "Electrons between the atoms, as in an electride, count as an atom's unless the density has a maximum there.", "The values leave out spin–orbit coupling."], "values": {"mean_charges_e": {"Ca": 1.41, "Au": -0.18}, "charges_of_unlike_sites_e": {"Au1": -0.22, "Au2": -0.13}, "mean_basin_volumes_Å3": {"Ca": 11.4, "Au": 19.2}}, "structure": {"cell": {"a": 8.737, "c": 4.331}, "sites": [["Ca", "2a", 0, 0, 0], ["Au", "8h", 0.3314, 0.3314, 0], ["Au", "8i", 0.3358, 0, 0]], "relaxed_in": "r²SCAN", "starting_structure": "a calculated one from the Alexandria database"}, "ground_state": {"method": "r²SCAN", "program": "our DFT code", "energy_above_hull_meV_per_atom": 71, "magnetic_order": "none"}, "run_times": {"this_property": ["Our DFT code, r²SCAN single point with Bader charges (9 atoms, 648 k-points): 17 s on 4 vCPUs (AMD EPYC)."]}}